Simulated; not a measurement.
{"formula": "La4Si2O7S3", "space_group": "I4_1/amd", "property": "point defect", "of": {"defect": "La vacancy", "site": ["La", "16h", 0, 0.0124, 0.3424]}, "method": {"name": "HSE06 supercell at one k-point, with the atoms held where r²SCAN left them after a search in PBEsol, and corrected for its size", "program": "VASP 6.6.1, with our DFT code for the band gap and the permittivities, and pydefect 0.10.1 for the correction", "known_error": "This sort of defect wasn't checked systematically, but donors' levels deeper than 0.1 eV were 0.3 eV from measured ones on average, and anion vacancies' 0.5 eV; it binds localised holes less deeply than our study in r²SCAN, by up to 2 eV in the widest gaps."}, "notes": ["Only the nearest neighbours are listed, so longer bonds may be left out.", "The remaining notes are on the crystal's structure and ground state.", "The gap in r²SCAN is typically 20 to 30% too narrow, by our tests."], "caution": "Some of these results are doubtful; see the notes after them.", "values": {"host_band_gap_eV": 3.74, "stable_charges": [3, 1, -3], "further_charges_may_be_stable": true, "transition_levels": [{"charges": "+3/+1", "above_valence_band_eV": null, "below_conduction_band_eV": null}, {"charges": "+1/-3", "above_valence_band_eV": 1.1, "below_conduction_band_eV": 2.64}]}, "structure": {"origin_choice": 2, "cell": {"a": 12.159, "c": 14.443}, "sites": [["La", "16g", 0.1709, 0.4209, 0.875], ["La", "16h", 0, 0.0124, 0.3424], ["Si", "16h", 0, 0.1266, 0.0977], ["O", "8e", 0, 0.25, 0.1435], ["O", "16h", 0, 0.0264, 0.1742], ["O", "32i", 0.1164, 0.11, 0.044], ["S", "4a", 0, 0.75, 0.125], ["S", "4b", 0, 0.25, 0.375], ["S", "16f", 0.3506, 0, 0]], "relaxed_in": "r²SCAN", "starting_structure": "a measured one from the Crystallography Open Database"}, "ground_state": {"method": "r²SCAN", "program": "our DFT code", "energy_above_hull_meV_per_atom": 0, "magnetic_order": "none"}, "notes_on_the_results": {"notes": ["Charges from +3 to −3 were calculated, in a supercell of 64 atoms whose images lie 11.2 Å apart. There, at one mean-value k-point, away from Γ, VASP relaxed 50 defect structures with PBEsol, and then, with r²SCAN, the best at each charge that the defect held. A relaxation stops, often at its first step in the second functional, once it is predicted to gain under 4 meV more in the first or 8 meV in the second, and that gain is counted. One that runs out of steps may have up to 50 meV left. The size correction (after Kumagai and Oba) uses a static permittivity of 17.3 to 18.4 by axis. Of two sites it is on the one that is lowest at a charge of −3, by 0.99 eV in PBEsol. Its other charges were started only there, and on another site its levels may differ.", "VASP then ran HSE06 on seven of the defect's structures and on the perfect cell, with the atoms held. Those are the states that were stable in r²SCAN or might become so, and the hybrid hasn't tested any other charge. The valence-band top is the perfect cell's highest level, moved by r²SCAN's step from its k-point to the true top, and the gap of 3.7 eV is HSE06's by our DFT code.", "A hybrid can put a charge's structures and spins in another order than r²SCAN does, and tends to favour bonds between anions. So any other one that r²SCAN had relaxed was to be repeated too, if by r²SCAN's differences of energy it would come within 0.2 eV of being stable in HSE06, or within 0.8 eV where it has more such bonds than r²SCAN's choice. That added one run, at a charge of +1, but that changes none of the stable states.", "As the Fermi level rises through the gap, the defect's charge goes from +3 to +1, then −3. (+1/−3) lies 1.10 eV above the valence-band top and 2.64 eV below the conduction-band bottom. It takes more than one electron at once (negative U), and there the charge 0 lies 0.50 eV higher, −1 lies 0.03 eV higher and −2 lies 0.27 eV higher.", "At a charge of −3, its 3 nearest O (at first 2.44 to 2.56 Å away) move by 0.2 to 0.4 Å outwards, and its 3 nearest S (at first 2.92 Å away) move about 0.15 Å outwards. At a charge of +1, one S atom nearby moves 2.6 Å, into the empty site, and then has 2 S at 2.10 Å. At a charge of +3, one S atom nearby moves 1.8 Å, and then has 2 S at 2.06 to 2.11 Å, while one other S atom moves 1.0 Å away from the site, and 5 atoms have between them formed 3 S–S bonds of 2.06 to 2.11 Å.", "With self-interaction taken out, the study in r²SCAN traps a hole 1.24 eV from the valence-band top, at a charge of −2. Methods can differ by half an eV or more on such a carrier, even on one structure.", "Where this defect's charge is +3, +2 or +1, an atom has left its site, or a carrier lies some way off, so the defect has no clear centre. The size correction's point charge is then put at whichever of several places, among the defect's parts, makes the correction largest. One point charge describes so extended a defect only roughly, so those energies and their levels are less sure.", "At a charge of −1 or above, the vacancy's holes can bond the anions around it in many ways. So further starting structures brought those anions together, or moved one towards the empty site. The most promising new structures, if any, were also relaxed in r²SCAN, and count where it finds them clearly lower. A still lower one isn't ruled out. Much of the conduction-band bottom lies on La, whose 4f levels r²SCAN misplaces, so the defect's levels are less sure than usual. That near the valence-band top, and at so high a charge, (+3/+1) may not lie in the gap at all, given the error of the correction for the cell's size.", "In the study in r²SCAN, the last hole at a charge of +3 is bound hardly more deeply, if at all, than one that traps itself in the perfect crystal, which gains 0.75 eV with its self-interaction avoided. So it may belong or pass to the host, and that charge may not be stable. HSE06 often makes so wide a gap too narrow, by a few tenths of an eV or, in the widest, by over 2 eV, so levels may lie further from one edge or both than is given, and one just inside the true gap may be missed.", "At one or more charges, the potentials at the distant atoms, on which the correction for the supercell's size is aligned, disagree among themselves. So that correction is unusually uncertain there, and the values that it's likeliest to spoil aren't given."]}, "run_times": {"this_property": ["Our DFT code, r²SCAN single point (64 atoms, 2×2×2 k-mesh): 18 s on 4 vCPUs (AMD EPYC 9R45).", "Our DFT code, HSE06 single point with band energies (64 atoms, 2×2×2 k-mesh, bands at 1 k-point): 7.5 min on 32 vCPUs (Intel Xeon).", "Our DFT code, r²SCAN single point with band energies (64 atoms, 16 k-points, bands at 4 k-points): 15 s on 16 vCPUs (Intel Xeon).", "Our DFT code, r²SCAN DFPT Γ-point phonons, permittivity and Born charges with their ground state (64 atoms, 16 k-points, further k-points of its own for the field's response): 5.3 min on 16 vCPUs (AMD EPYC).", "pydefect, finite-size charge corrections, 71 runs: 1 to 4 s each on 4 vCPUs, summing to 2.6 min.", "Its runs, timed or not, include those on the perfect crystal, and the semilocal search for the defect's structures."]}}